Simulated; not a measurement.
{"formula": "Ba3(BO3)As", "space_group": "P6_3/mmc", "property": "self-trapping of a carrier as a small polaron", "of": {"carrier": "electron"}, "method": {"name": "r²SCAN supercell at one k-point, searched from several distortions in PBEsol, with the carrier's self-interaction avoided by taking its energy from an orbital of the distorted, neutral cell and its forces from a run with a twentieth of it", "program": "VASP 6.6.1, with our DFT code for the permittivities", "known_error": "In 34 cases in oxides and halides, of which only three were free holes, it agreed with measurement on whether a carrier traps itself."}, "notes": ["A starting distortion around a single atom was calculated for Ba, and for no other element.", "Only a few of the crystal's bonds and sites were distorted, so a trap elsewhere isn't ruled out.", "The remaining notes are on the crystal's structure and ground state.", "The gap in r²SCAN is typically 20 to 30% too narrow, by our tests."], "values": {"trapping_energy_eV": 0.0}, "structure": {"cell": {"a": 5.534, "c": 13.914}, "sites": [["Ba", "2b", 0, 0, 0.25], ["Ba", "4f", "1/3", "2/3", 0.6021], ["B", "2c", "1/3", "2/3", 0.25], ["As", "2a", 0, 0, 0], ["O", "6h", 0.4782, 0.9564, 0.25]], "relaxed_in": "r²SCAN", "starting_structure": "a measured one from the Crystallography Open Database"}, "ground_state": {"method": "r²SCAN", "program": "our DFT code", "energy_above_hull_meV_per_atom": 0, "magnetic_order": "none"}, "notes_on_the_results": {"notes": ["The supercell has 48 atoms, and its images lie 9.6 Å apart. In that cell, at one mean-value k-point, away from Γ, VASP relaxed three starting distortions with PBEsol, in which none bound the electron, and then the likeliest of them with r²SCAN. In r²SCAN, at that k-point, the undistorted cell's lowest empty orbital is 93% on Ba, counting only what lies within spheres about the atoms, which would miss much of it if it is s-like.", "No self-trapped electron was found. From the likeliest starting structure it spread too far to count as localised in both functionals, even when the forces that it exerts on the atoms were artificially increased. So the trapping energy is given as 0. A large polaron, wider than the cell, isn't ruled out."]}, "run_times": {"this_property": ["Our DFT code, r²SCAN single point (16 atoms, 32 k-points): 8 s on 4 vCPUs (AMD EPYC).", "Our DFT code, r²SCAN DFPT Γ-point phonons, permittivity and Born charges with their ground state (16 atoms, 50 k-points, further k-points of its own for the field's response): 59 s on 16 vCPUs (AMD EPYC).", "pydefect, finite-size charge corrections: 3 s on 4 vCPUs (AMD EPYC)."]}}